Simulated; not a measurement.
{"formula": "ZnInGaTe2Se2", "space_group": "P1", "property": "orbital make-up of the electronic states", "method": {"name": "r²SCAN+rVV10, with Löwdin's projections of the states", "program": "our DFT code", "known_error": "In our tests on 61 crystals, our DFT code and VASP agreed within 0.05 eV on a centre and 1 point on a share nine times in ten, but another choice of orbitals often changes a share by 10 to 60% of itself, and typically moves a centre by 0.1 eV, or by 0.3 for an early metal's d and 0.7 for a metal's p."}, "notes": ["Our DFT code projects the states on free atoms' orbitals, made orthogonal by Löwdin's method, and our own script averages over energy, so counts and shares are approximate.", "A shell's centre is the mean energy of the middle 80% of its filled states, over all its element's atoms, and its marks are the means around their 10% and 90% points. Its count includes its share of the bonds, so a formally empty shell has one too.", "In our tests against measurement (in arXiv:1505.05245 and arXiv:2007.11150), r²SCAN put the d states of Zn and Cd 1.6 to 3.2 eV too high.", "Energies are from the valence-band top, and states are counted down to −17 eV. A shell may have gaps between its marks, so its centre is a mean and needn't be a level. Weight in a distant band can pull a mark far out, and the centre too.", "The shares of the highest filled and the lowest empty state are means over any states that are degenerate with them. Those within 0.3 eV can differ, since a flatter band nearby can outweigh that state.", "The rest of the states lies in shells that aren't named, such as most elements' outer s, or in no orbital, as between the atoms. Most metals' empty p shells aren't projected on, so their neighbours' counts and shares take in part of that weight.", "These states are calculated without spin–orbit coupling, which would split In 5p, Se 4p and Te 5p.", "The remaining notes are on the crystal's structure and ground state.", "The gap in r²SCAN+rVV10 is typically 20 to 30% too narrow, by our tests.", "With spin–orbit coupling a gap in r²SCAN+rVV10 is usually too narrow, so it needn't be nearer the real one than the gap without."], "values": {"filled_shells": {"Zn 3d": {"electrons_per_atom": 10.0, "centre_eV": -6.68, "lower_mark_eV": -6.8, "upper_mark_eV": -6.4}, "In 5s": {"electrons_per_atom": 1.1, "centre_eV": -5.93, "lower_mark_eV": -11.8, "upper_mark_eV": -3.4}, "In 5p": {"electrons_per_atom": 1.7, "centre_eV": null, "lower_mark_eV": null, "upper_mark_eV": -1.3}, "Ga 4s": {"electrons_per_atom": 1.1, "centre_eV": -6.99, "lower_mark_eV": -12.6, "upper_mark_eV": -4.3}, "Ga 4p": {"electrons_per_atom": 1.8, "centre_eV": null, "lower_mark_eV": null, "upper_mark_eV": -1.5}, "Te 5s": {"electrons_per_atom": 1.7, "centre_eV": -10.67, "lower_mark_eV": -11.3, "upper_mark_eV": -6.3}, "Te 5p": {"electrons_per_atom": 4.4, "centre_eV": -2.09, "lower_mark_eV": -5.1, "upper_mark_eV": -0.5}, "Se 4p": {"electrons_per_atom": 4.6, "centre_eV": -2.6, "lower_mark_eV": -5.5, "upper_mark_eV": -0.8}}, "shares_within_0.3_eV_of_the_valence_band_top_percent": {"Te 5p": 65, "Se 4p": 25, "In 5p": 3, "Te 5s": 2, "Ga 4p": 1, "Zn 3d": 1, "the rest": 3}, "shares_within_0.3_eV_of_the_conduction_band_bottom_percent": {"In 5s": 27, "Te 5p": 17, "Se 4p": 16, "Te 5s": 6, "Ga 4s": 5, "In 5p": 2, "Ga 4p": 2, "the rest": 24}, "shares_of_the_highest_filled_state_percent": {"Te 5p": 62, "Se 4p": 28, "In 5p": 2, "Te 5s": 2, "Zn 3d": 1, "Ga 4p": 1, "the rest": 3}, "shares_of_the_lowest_empty_state_percent": {"In 5s": 28, "Te 5p": 14, "Se 4p": 14, "Te 5s": 8, "Ga 4s": 6, "the rest": 28}}, "structure": {"cell": {"a": 5.882, "b": 5.954, "c": 7.055, "alpha": 113.91, "beta": 114.61, "gamma": 89.97}, "sites": [["Zn", "1a", 0, 0, 0], ["In", "1a", 0.5017, 0.4669, 0.0059], ["Ga", "1a", 0.7282, 0.2311, 0.5031], ["Te", "1a", 0.1091, 0.6143, 0.7198], ["Te", "1a", 0.9141, 0.8721, 0.2844], ["Se", "1a", 0.364, 0.3589, 0.2714], ["Se", "1a", 0.6174, 0.0844, 0.7354]], "relaxed_in": "r²SCAN+rVV10", "starting_structure": "a calculated one from the Open Quantum Materials Database"}, "ground_state": {"method": "r²SCAN+rVV10", "program": "our DFT code", "energy_above_hull_meV_per_atom": 28, "magnetic_order": "none"}, "notes_on_the_results": {"notes": ["Part of In 5p lies far down, among the s bands, which pull its lower mark down to −12.3 eV, and can pull its centre too, which comes out at −4.72 eV, so neither is given as a value.", "Part of Ga 4p lies far down, among the s bands, which pull its lower mark down to −12.3 eV, and can pull its centre too, which comes out at −5.03 eV, so neither is given as a value."]}, "run_times": {"this_property": ["Our DFT code, r²SCAN+rVV10 single point with density of states (7 atoms, 5×5×5 k-mesh, 1,210-point k-mesh for the density of states): 64 s on 16 vCPUs (AMD EPYC)."]}}